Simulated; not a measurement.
{"formula": "Cd3ZnTe4", "space_group": "P-43m", "property": "point defect", "of": {"defect": "Cd vacancy"}, "method": {"name": "r²SCAN+rVV10 supercell at one k-point, searched from several starting structures in PBEsol, corrected for its size, and set against HSE06's band edges, with the energies of the states that are stable or nearly so from a larger supercell of 96 atoms", "program": "VASP 6.6.1, with our DFT code for the band edges and the permittivity, and pydefect 0.10.1 for the correction", "known_error": "This sort of defect wasn't checked systematically, but donors' levels deeper than 0.1 eV were 0.4 eV from measured ones on average, and anion vacancies' 0.6 eV, and localised holes were up to 0.8 eV too deep; formation energies were 0.5 eV off for Schottky and Frenkel pairs, nearly all in halides, and a like calculation of neutral oxygen vacancies was 0.8 eV off; those tests had no larger supercell."}, "notes": ["Charges from +4 to −2 were calculated, in a supercell of 48 atoms whose images lie 11.1 Å apart. There, at one mean-value k-point, away from Γ, VASP relaxed 38 defect structures with PBEsol, and then, with r²SCAN+rVV10, the best at each charge that the defect held. A relaxation stops, often at its first step in the second functional, once it is predicted to gain under 4 meV more in the first or 8 meV in the second, and that gain is counted. One that runs out of steps may have up to 50 meV left. The size correction (after Kumagai and Oba) uses a static permittivity of 10.5.", "At a charge of 0 or above, the vacancy's holes can bond the anions around it in many ways. So further starting structures brought those anions together, or moved one towards the empty site. The most promising new structures, if any, were also relaxed in r²SCAN+rVV10, and count where it finds them clearly lower. A still lower one isn't ruled out.", "The remaining notes are on the crystal's structure and ground state.", "The gap in r²SCAN+rVV10 is typically 20 to 30% too narrow, by our tests.", "With spin–orbit coupling a gap in r²SCAN+rVV10 is usually too narrow, so it needn't be nearer the real one than the gap without."], "caution": "Some of these results are doubtful; see the notes after them.", "values": {"host_band_gap_eV": 1.71, "stable_charges": [0, -1, -2], "transition_levels": [{"charges": "0/-1", "above_valence_band_eV": null, "below_conduction_band_eV": null}, {"charges": "-1/-2", "above_valence_band_eV": 0.54, "below_conduction_band_eV": 1.17, "kind": "hole localised at the defect"}], "formation_energy_with_fermi_level_at_valence_band_top_eV": {"+2": 1.86, "0": 1.85, "-1": 2.1, "-2": 2.64}, "formation_energy_with_fermi_level_in_mid_gap_eV": 0.93, "growth_for_these_energies": {"favours_the_defect": "most", "chemical_potentials_from_elements_at_0_K_eV": {"Cd": -1.03}, "in_equilibrium_with": ["the phases into which the crystal would decompose, in its place", "elemental Te", "solid CdTe from the Materials Project"]}, "opposite_growth": {"chemical_potentials_from_elements_at_0_K_eV": {"Cd": 0.0}, "in_equilibrium_with": ["the phases into which the crystal would decompose, in its place", "elemental Cd"], "adds_to_formation_energy_eV": 1.03}, "unpaired_electrons": {"0": 0, "-1": 1, "-2": 0}}, "structure": {"cell": {"a": 6.406}, "sites": [["Cd", "3c", 0, 0.5, 0.5], ["Zn", "1a", 0, 0, 0], ["Te", "4e", 0.2393, 0.2393, 0.2393]], "relaxed_in": "r²SCAN+rVV10", "starting_structure": "an ordered model of a disordered alloy, made by putting other elements into a structure from the Materials Project or the Crystallography Open Database and relaxing it with the learned potential PET-OMat"}, "ground_state": {"method": "r²SCAN+rVV10", "program": "our DFT code", "energy_above_hull_meV_per_atom": 8, "magnetic_order": "none"}, "notes_on_the_results": {"notes": ["Aligned by the mean electrostatic potential, HSE06's valence-band top lies 0.23 eV below r²SCAN+rVV10's, and its conduction-band bottom 0.20 eV above r²SCAN+rVV10's, whose gap is 1.28 eV with the supercell's settings. These values leave out spin–orbit coupling, which narrows the ground state's gap by 0.26 eV. Unless it is said below, a deep level stays put while those edges move, so its depth changes by that edge's shift.", "With r²SCAN+rVV10, VASP also relaxed the states that are stable or nearly so in a larger supercell, of 96 atoms whose images lie 15.7 Å apart, and corrected them likewise. That changed their energies by +0.01 eV at +2, −0.03 eV at 0, +0.05 eV at −1 with the hole trapped and −0.05 eV at −2. The results include those changes, while the structures, the relaxation that follows a capture and any other state's energy are the first cell's. Counting from the valence-band top, the first cell alone gave (+2/0) at 0.02 eV; (0/−1) unsettled at 0.17 eV; (−1/−2) at 0.64 eV. A still larger cell might move (−1/−2) by up to as much again, either way.", "The level (0/−1) isn't settled, since if the localised hole comes out too deep, it comes out too near the valence band. The crossing (0/−2) doesn't depend on that, and lies 0.39 eV above the valence-band top. At the level (−1/−2) the hole is localised on a single Te (one with 2 Cd and 1 Zn neighbours). Its energy is taken from the orbital that it empties, in the distorted cell with that orbital filled, since r²SCAN would spread it out, and moves with the valence-band top from r²SCAN to HSE06. No positive state was found to be stable in the gap (though +2 misses by only 0.01 eV).", "At a charge of −2, its 4 nearest Te (at first 2.82 Å away) move about 0.3 Å inwards. At a charge of 0, one Te atom nearby moves 1.0 Å towards the site, and then has 1 Te at 2.81 Å and 2 Cd at 2.84 Å, while one other Te atom moves 0.9 Å towards the site. At a charge of −1 the defect has the localised hole. 56% of its orbital is on one Te. The Te's bond to Zn, of 2.61 Å, lengthens by 0.07 Å, and its 2 bonds to Cd, of 2.78 Å, lengthen by 0.07 Å. The Te moves 0.36 Å relative to those neighbours.", "At a charge of +2 it or the atoms near it can rearrange, but the best such structure that was found misses being stable by 0.01 eV where it comes nearest: one Te atom nearby moves 2.3 Å, into the empty site, and then has 2 Te at 2.79 Å.", "These energies put the crystal 8 meV per atom above its competing phases of other formulas, which is within the functional's error, so it is taken as level with them, which narrows the chemical potentials' range or fixes them.", "The following capture's numbers are only for information, and aren't settled, since the carrier is loosely trapped, and in GaN such a one's emission came out 0.8 eV too low. At a charge of −1 the defect can capture an electron from the conduction-band bottom, which frees 1.17 eV. The atoms then move, by 6.0 amu^½ Å in mass-weighted distance, and give 0.32 eV to phonons, so the emission peaks at 0.85 eV. Of that relaxation, 0.08 eV is the correction for the cell's size, mostly for the ions' polarisation beyond it. The motion and its forces are only those within the cell. By the forces that set off that motion, the phonons' mean energy is 12 meV, and so the Huang–Rhys factor is 28. That makes the band 0.14 eV wide at half its height in the cold, and 0.31 eV at 300 K. The two states' parabolas cross 0.56 eV up, which is the classical barrier to capture without light. Any error in HSE06's gap passes into these energies.", "These numbers aren't settled, and are only for information. Counted from the valence-band top, the runs put the level (0/−1) at 0.25 eV.", "With the Fermi level less than 0.39 eV below the conduction-band bottom its energy is below zero, so it would form until it had pushed the Fermi level back.", "In GaN, two holes that spread as far over their neighbours as this one still came out about 0.2 eV too deep in the larger supercell. The charge −1 is stable by only 0.14 eV, which is within this method's error, so it may not be stable at all. Only the nearest neighbours are listed, so longer bonds may be left out."]}, "run_times": {"this_property": ["Our DFT code, r²SCAN single point, 2 runs (8 atoms): 6 s (32 k-points) and 8 s (128 k-points) on 4 vCPUs (AMD EPYC).", "Our DFT code, r²SCAN single point with band energies, 3 runs (8 atoms): from 8 s (32 k-points, bands at 19 k-points) to 10 s (5×5×5 k-mesh, bands at 4 k-points) on 4 vCPUs (AMD EPYC), summing to 26 s.", "Our DFT code, HSE06 single point with band energies (8 atoms, 54 k-points, bands at 1 k-point): 37 s on 16 vCPUs (AMD EPYC).", "Our DFT code, r²SCAN DFPT Γ-point phonons, permittivity and Born charges with their ground state (8 atoms, 5×5×5 k-mesh, 7×7×7 k-mesh for the density and further k-points of its own for the field's response): 77 s on 16 vCPUs (AMD EPYC).", "pydefect, finite-size charge corrections, 50 runs: 1 to 3 s each on 4 vCPUs (AMD EPYC), summing to 1.9 min.", "Its runs, timed or not, include those on the perfect crystal, and any on an element, but not those behind its hull of competing phases."]}}